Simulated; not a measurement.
{"formula": "C24H20Br2N2O4", "space_group": "P-1", "property": "relaxed structure and formation energy", "method": {"name": "r²SCAN+rVV10", "program": "dft", "known_error": "On molecular and organic crystals with hydrogen in our tests, none with a Hubbard U, it put 14 formation energies 0.1 eV per atom below their measured enthalpies, and made volumes 5% too small, on average. Its competing phases and elements may have used any of our builds. Put on one zero, their energies agreed within 0.13 meV per atom in nine of ten, but about one magnetic run in fifty ended in another state."}, "notes": ["The hull is built from a list of measured and predicted phases of these elements, in the same method. Most of those were relaxed by a learned potential and then loosely by DFT, which in a few left the potential's cell as it was.", "The formation energy leaves out zero-point energy, which matters with so much hydrogen.", "The cohesive energy is relative to free atoms, and not to free molecules.", "An organic compound can lie far above the hull and still keep, since its bonds change only over high barriers.", "The groups are judged by their atoms' distances, and leave out bonds to metals.", "A label such as C1 counts that element's sites, in the structure's order.", "The formation energy is relative to graphite, H₂ molecules, O₂ molecules, N₂ molecules and solid Br₂.", "Our list of phases has no other structure of this formula, so none was compared.", "In a crystal of molecules, the gap in r²SCAN+rVV10 was typically 35 to 45% narrower than by G₀W₀ in our tests."], "values": {"formation_energy_eV_per_atom": -0.072, "energy_above_hull_meV_per_atom": 338, "cohesive_energy_eV_per_atom": 4.99, "band_gap_eV": 4.14, "gap_is_direct": false, "least_direct_gap_eV": 4.25, "density_g_per_cm3": 1.79, "volume_Å3_per_atom": 9.99, "magnetic_order": "none", "covalent_groups_of_non_metals_per_formula_unit": {"C24H20Br2N2O4": 1}, "dimensions_of_bonding": 0, "is_polar": false, "nearest_neighbours_Å": {"C–H": 1.08, "C–N": 1.31, "C–O": 1.35, "C–C": 1.36, "C–Br": 1.9}, "neighbours": {"C1, C3, C4, C6 and C8": "1 H at 1.08 to 1.09 Å and 2 C at 1.36 to 1.41 Å (C–C–C 104 to 121°)", "C2": "2 C at 1.38 and 1.39 Å (122° apart) and 1 Br at 1.90 Å", "C5": "2 H at 1.09 and 1.10 Å (108° apart), 1 O at 1.42 Å and 1 C at 1.52 Å (O–C–C 108°)", "C7": "2 H at 1.09 Å (108° apart) and 2 C at 1.48 and 1.52 Å (C–C–C 110°)", "C9": "3 C (2 at 1.39 and 1 at 1.51 Å)", "C10": "1 O at 1.35 Å and 2 C at 1.36 and 1.48 Å", "C11": "1 H at 1.10 Å, 1 O at 1.42 Å and 2 C at 1.51 Å", "C12": "1 N at 1.31 Å and 2 C at 1.41 and 1.51 Å", "H1, H2, H3, H4, H5, H6, H7, H8, H9 and H10": "1 C at 1.08 to 1.10 Å", "O1": "1 C at 1.35 Å and 1 N at 1.40 Å (C–O–N 109°)", "O2": "2 C at 1.42 Å (114° apart)", "N": "1 C at 1.31 Å and 1 O at 1.40 Å (C–N–O 105°)", "Br": "1 C at 1.90 Å"}, "lowest_mixture_of_other_formulas": [{"formula": "C", "share_of_atoms": 0.442}, {"formula": "H2O", "space_group": "R-3", "share_of_atoms": 0.231, "formation_energy_eV_per_atom": -1.067, "structure_is_from": "the Materials Project"}, {"formula": "NH4Br", "space_group": "P-43m", "share_of_atoms": 0.231, "formation_energy_eV_per_atom": -0.6, "structure_is_from": "the Materials Project"}, {"formula": "CH4", "space_group": "I-43m", "share_of_atoms": 0.096, "formation_energy_eV_per_atom": -0.258, "structure_is_from": "the Materials Project"}], "energy_above_that_mixture_meV_per_atom": 338}, "structure": {"cell": {"a": 5.595, "b": 7.219, "c": 13.391, "alpha": 94.14, "beta": 99.08, "gamma": 101.85}, "sites": [["C", "2i", 0.0058, 0.0821, 0.3575], ["C", "2i", 0.0808, 0.7791, 0.3945], ["C", "2i", 0.1414, 0.3138, 0.6669], ["C", "2i", 0.1584, 0.9755, 0.4076], ["C", "2i", 0.1888, 0.3988, 0.1675], ["C", "2i", 0.2164, 0.007, 0.705], ["C", "2i", 0.2099, 0.203, 0.1247], ["C", "2i", 0.2784, 0.2557, 0.941], ["C", "2i", 0.2905, 0.2052, 0.7176], ["C", "2i", 0.3464, 0.2194, 0.0383], ["C", "2i", 0.4752, 0.6999, 0.2088], ["C", "2i", 0.493, 0.259, 0.8976], ["H", "2i", 0.0624, 0.2361, 0.3689], ["H", "2i", 0.0236, 0.1156, 0.098], ["H", "2i", 0.0659, 0.3872, 0.224], ["H", "2i", 0.0986, 0.2731, 0.9062], ["H", "2i", 0.1115, 0.4721, 0.1056], ["H", "2i", 0.2, 0.4672, 0.6756], ["H", "2i", 0.3305, 0.0454, 0.4568], ["H", "2i", 0.3027, 0.1337, 0.1844], ["H", "2i", 0.3311, 0.9222, 0.7454], ["H", "2i", 0.318, 0.7558, 0.2286], ["O", "2i", 0.4149, 0.7962, 0.9463], ["O", "2i", 0.4314, 0.5004, 0.2142], ["N", "2i", 0.3219, 0.7719, 0.0371], ["Br", "2i", 0.2871, 0.6318, 0.4635]], "relaxed_in": "r²SCAN+rVV10", "before_relaxation": {"source": "a measured one from the Crystallography Open Database", "space_group": "P-1", "cell": {"a": 5.645, "b": 7.37, "c": 13.701, "alpha": 93.73, "beta": 99.56, "gamma": 102.36}, "sites": [["C", "2i", 0.0037, 0.0714, 0.3561], ["C", "2i", 0.0786, 0.7773, 0.3908], ["C", "2i", 0.133, 0.3157, 0.6705], ["C", "2i", 0.154, 0.9683, 0.4054], ["C", "2i", 0.2002, 0.3946, 0.1658], ["C", "2i", 0.2145, 0.0192, 0.7073], ["C", "2i", 0.2215, 0.2046, 0.123], ["C", "2i", 0.2794, 0.2598, 0.943], ["C", "2i", 0.2834, 0.2126, 0.7216], ["C", "2i", 0.3497, 0.2228, 0.0368], ["C", "2i", 0.483, 0.6934, 0.2048], ["C", "2i", 0.4885, 0.2637, 0.8985], ["H", "2i", 0.0493, 0.204, 0.3655], ["H", "2i", 0.0546, 0.1226, 0.1016], ["H", "2i", 0.0934, 0.3799, 0.2166], ["H", "2i", 0.1236, 0.2792, 0.9133], ["H", "2i", 0.1271, 0.4615, 0.1125], ["H", "2i", 0.1774, 0.4483, 0.6784], ["H", "2i", 0.3049, 0.0278, 0.4482], ["H", "2i", 0.3143, 0.1461, 0.1749], ["H", "2i", 0.3173, 0.9479, 0.7412], ["H", "2i", 0.3394, 0.7385, 0.2229], ["O", "2i", 0.4127, 0.7957, 0.9489], ["O", "2i", 0.4443, 0.4974, 0.21], ["N", "2i", 0.3263, 0.7688, 0.0394], ["Br", "2i", 0.2878, 0.6342, 0.4597]]}}, "measured": ["Measured at 200 K: a = 5.645 Å, b = 7.370 Å, c = 13.701 Å, α = 93.73°, β = 99.56° and γ = 102.36° (Ha et al., Acta Crystallographica E, 2010; COD 2227022). The relaxed volume is 4.8% smaller. In the measured cell, the relaxed fractional coordinates put every atom but H within 0.11 Å of its measured place, and every H within 0.24 Å. A measured place of H is often rough, above all where it was found with X-rays, which hardly see H and put it too near the atom that it is bonded to."], "notes_on_the_results": {"notes": ["DFT reaches this structure both by itself and after a learned potential has taken the relaxation's first steps. No distortion of lower symmetry was looked for, except any that an order of spins or orbitals brings, so the crystal may be unstable against one.", "The strongest bonds, judged by their lengths, form separate C₂₄H₂₀O₄N₂Br₂ groups, and the shortest contact between those is H–H at 2.24 Å. Between atoms other than H it is O–O at 3.07 Å.", "No moments survive from a start with parallel spins.", "The band gap is indirect, from a point near k = (−0.21, 0.28, 0.33) to the zone-boundary point k = (0.5, 0, 0). The least direct gap lies at a point near k = (0.38, 0.09, 0). Here k is in the reciprocal axes of the conventional cell."]}, "run_times": {"relaxation_and_ground_state": ["The learned potential PET-MAD, first guess at the structure, which DFT may not use (52 atoms): 45 s on 4 vCPUs (AMD EPYC).", "r²SCAN+rVV10 single point, 2 runs (52 atoms, spin-polarised): 12 s (18 k-points) and 15 s (24 k-points) on 16 vCPUs (AMD EPYC).", "r²SCAN+rVV10 relaxation, 5 runs (52 atoms): from 7 s (24 k-points, 2 steps) to 34 s (18 k-points, 14 steps) on 16 vCPUs (AMD EPYC), summing to 1.7 min.", "r²SCAN+rVV10 single point with band energies, 3 runs (52 atoms, 24 k-points): from 14 s (bands at 15 k-points) to 26 s (bands at 111 k-points) on 16 vCPUs (AMD EPYC), summing to 58 s.", "Together these used 53 vCPU-minutes."]}}